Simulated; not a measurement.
{"formula": "NiTeI2", "space_group": "P2_1/m", "property": "refractive index and optical absorption", "method": {"name": "r²SCAN+U+rVV10 by independent particles, moved to HSE06's gap, without excitons, local fields, phonons or spin–orbit coupling", "program": "dft", "known_error": "We have no test on magnets, and in our tests on 54 other crystals with direct gaps over 1.2 eV, it missed the refractive index measured below the gap by 3% on average."}, "notes": ["HSE06 can hold up moments and open a false gap in a compound that is really a metal, as many with one d electron or a mixed valence are.", "The onsets share the error of HSE06's gap. In our tests on 44 magnetic insulators of 3d metals, HSE06 missed the measured gap, mostly an edge of absorption, by 0.7 eV on average, and was usually too wide.", "The remaining notes are on the crystal's structure and ground state.", "In our tests on five chlorides and bromides, the gap in r²SCAN with a U was up to 1.5 eV too narrow.", "r²SCAN+U+rVV10 can choose the wrong magnetic order, or give one to a crystal that really has none."], "caution": "The crystal's structure or ground state is in some doubt; see the notes after the results.", "structure": {"cell": {"a": 6.918, "b": 4.078, "c": 9.554, "beta": 102.26}, "sites": [["Ni", "2e", 0.2365, 0.25, 0.0022], ["Te", "2e", 0.6223, 0.25, 0.1318], ["I", "2e", 0.7324, 0.25, 0.4226], ["I", "2e", 0.8727, 0.25, 0.8286]], "relaxed_in": "r²SCAN+U+rVV10 (U = 2.4 eV on Ni)", "starting_structure": "a guess, made by putting other elements into another crystal's structure, and relaxing or resizing it with learned potentials"}, "values": {"refractive_index_at_long_wavelengths": 2.92, "electronic_permittivity": 8.52, "refractive_index_at_589_nm": 3.39, "refractive_index_at_589_nm_by_polarisation": {"along b": 2.75, "at 10° from a": 3.33, "at 22° from c": 4.02}, "birefringence_at_long_wavelengths": 0.649, "birefringence_at_589_nm": 1.264, "abbe_number": null, "onset_of_direct_absorption_at_1_per_μm_eV": 0.88, "onset_above_band_gap_eV": 0.17, "onset_of_direct_absorption_at_10_per_μm_eV": 2.01, "direct_absorption_at_589_nm_per_μm": 16, "efficiency_of_an_ideal_solar_cell_0.5_μm_thick_by_direct_absorption_percent": 20.1}, "ground_state": {"method": "r²SCAN+U+rVV10", "program": "dft", "energy_above_hull_meV_per_atom": 138, "magnetic_order": "antiferromagnetic"}, "notes_on_the_results": {"notes": ["Every transition is moved up by 0.49 eV, which makes the least direct gap 0.84 eV, as in HSE06. The band gap in HSE06 is 0.71 eV, and without phonons nothing is absorbed between the two.", "The transition across r²SCAN+U+rVV10's least direct gap is weak: its Kane energy 2|p|²/m is 0.06 eV, as a mean over polarisations. The first transition at that point whose mean Kane energy is 1 eV or more lies 2.30 eV higher.", "Some polarisation reaches 1 per μm at 0.84 eV, and at 1.52 eV all of them do, a spread of 0.68 eV. The first polarisation lies along b and the last at 21° from a, 90° apart.", "Up to 8 eV, the mean ε₂, smoothed by 0.1 eV, has a peak of 7.9 at 3.2 eV.", "Light of 589 nm lies above the direct gap, so the index there is the real part of a complex one, which we haven't tested and which can change fast with the wavelength. The mean index doesn't rise from 656 nm to 486, where it is 3.23 and 2.86, so it has no Abbe number.", "Sunlight (AM1.5G) offers 59.9 mA/cm² above the band gap of 0.71 eV, of which a film 500 nm thick on a mirror, with no reflection at its front, absorbs 50.6 by direct transitions. With only the radiative loss of a perfect absorber with that gap, a film's efficiency would be 20.1%. That is as uncertain as the absorption near the edge.", "The shift exceeds the gap that it corrects, so the strength of the absorption near the edge is uncertain. Where that absorption is strong, the index is uncertain too, even at long wavelengths. In a magnet one shift for all transitions is crude, and those within an ion's own shell, which colour many such crystals, are missing. Local fields would lower the index and the absorption most for light polarised perpendicular to its layers. In our tests on four layered semiconductors, that index less the one within the layers was 0.2 to 0.6 too high, so a large birefringence may be half the real one, and a small one many times too small or of the wrong sign. If p, d or f levels of Te and I form a band edge, spin–orbit coupling mixes them, which can brighten a weak or forbidden transition, though not one that parity forbids, and can shrink the spread between polarisations.", "The remaining notes are on the crystal's structure and ground state.", "The crystal's relaxation began in space group P-1 with 8 atoms in the primitive cell, and ended within 0.03 Å of the higher symmetry of space group P2_1/m.", "One compound that might be among its lowest competing phases, Ni₂₃Te₄₂ (from the Materials Project, space group P-1, with 65 atoms in its primitive cell), went uncalculated, so the energy above the hull may be too low.", "The ground state's band edges weren't searched for again with spin–orbit coupling, so its gap with that may be too wide."]}, "run_times": {"this_property": ["HSE06 single point with band energies, 3 runs (16 atoms, 20 k-points, spin-polarised): from 1.8 min (bands at 20 k-points) to 3.0 min (bands at 11 k-points) on 32 vCPUs (Intel Xeon), summing to 7.2 min.", "PBEsol+U single point, 6 runs (16 atoms, 6 k-points, spin-polarised): 23 to 55 s each on 4 vCPUs (Intel Xeon), summing to 3.8 min.", "PBEsol+U search for the lowest filling of the orbitals (16 atoms, 6 k-points, spin-polarised, light settings): 68 s on 4 vCPUs (Intel Xeon).", "r²SCAN+U+rVV10 single point with independent-particle optics (16 atoms, 80 k-points, 20-point k-mesh for the optics, 247 bands, k·p interpolation between the k-points, spin-polarised): 2.3 min on 16 vCPUs (Intel Xeon).", "r²SCAN+U+rVV10 single point with independent-particle optics (16 atoms, 80 k-points, 1 k-point for the optics, 42 empty bands, spin-polarised): 2.0 min on 16 vCPUs (Intel Xeon).", "Together these used 5.3 vCPU-hours."]}}